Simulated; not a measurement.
{"material": "β-Al₁.₂₅In₀.₂₅Ga₀.₅O₃/β-AlGaO₃ on β-Al₁.₂₅In₀.₂₅Ga₀.₅O₃(−201)", "family": "junctions of β-Ga₂O₃'s alloys", "design": {"substrate": "beta-Al1.25In0.25Ga0.5O3", "face": "-201", "first": "beta-Al1.25In0.25Ga0.5O3", "second": "beta-AlGaO3"}, "junction": "β-Al₁.₂₅In₀.₂₅Ga₀.₅O₃/β-AlGaO₃ on β-Al₁.₂₅In₀.₂₅Ga₀.₅O₃(−201)", "structure": "β-gallia", "substrate": "β-Al₁.₂₅In₀.₂₅Ga₀.₅O₃", "face": "(−201)", "method": {"program": "dft", "version": "0.2.0 for most permittivities and relaxations of superlattices", "settings": "PAW at 520 eV. Each layer is relaxed in r²SCAN as a strained bulk crystal. Its band edges are those of a dielectric-dependent hybrid, which is PBE0 with its share of exact exchange set once to the inverse of the layer's electronic permittivity in r²SCAN. r²SCAN adds the shifts from a finer k-mesh and from spin–orbit coupling. The potentials at the atoms of an r²SCAN superlattice line up the two layers, whose middles are held while the interfaces relax, and the barriers are the mean of its two interfaces'."}, "check_against_measurements": {"summary": "The barrier for electrons was compared with 10 measured junctions of β-(Al,Ga)₂O₃ on β-Ga₂O₃ (Bhuiyan et al., 2020, 2021 and 2023; Wakabayashi et al., 2018), each a valence offset from photoemission plus measured gaps, with up to 52% Al, which was rounded to eighths. Its mean error was 0.07 eV in a value and 0.12 eV in a change between two junctions, but nine of the ten come from one laboratory and are uncertain by 0.15 to 0.2 eV, and four are on (100), which isn't offered here since its calculated value depends by up to 0.2 eV on where the alloy's cell is cut. The barrier for holes, on which the type of alignment rests, failed its check, and the face's effect, alloys with In or more Al, other substrates and the gaps are unchecked.", "properties": {"barrier for electrons": {"bar": "met", "least_change_taken_as_resolved": "0.2 eV"}}, "failed": {"barrier for holes": "an error in a change of 0.133 eV, against a bar of 0.06 and 0.125 for predicting no change"}}, "warnings": "An alloy is one small ordered cell, the interfaces are undoped, and the atoms don't vibrate. Whether a layer could be grown, or would relax its strain, separate or take another structure, is untested.", "definitions": "The barrier for electrons is the second layer's conduction edge less the first's, and that for holes is the first's valence edge less the second's. Of the four methods, the last is the result, and the only one that the check against measurements speaks of. The substrate only sets the lattice in the plane. Strain is positive under tension, against a lattice that in an alloy is interpolated linearly between calculated ones.", "barriers_from_the_first_layer_into_the_second_eV": {"r²SCAN": {"electrons": 0.038, "holes": 0.165}, "HSE06": {"electrons": 0.072, "holes": 0.159}, "dielectric-dependent hybrid": {"electrons": 0.07, "holes": 0.127}, "that hybrid with spin–orbit coupling": {"electrons": 0.069, "holes": 0.127}}, "calculated_alignment": "between straddling and staggered, as one barrier is under 0.1 eV", "layers": [{"material": "β-Al₁.₂₅In₀.₂₅Ga₀.₅O₃", "is_an_ordered_model_of_an_alloy": true, "strains_along_the_cell_vectors_in_the_plane_percent": [0.0, 0.0], "principal_strains_in_the_plane_percent": [-0.0, 0.0], "strain_along_the_growth_percent": 0.03, "mean_bonds_A": {"In–O": 2.126, "Al–O": 1.95, "Al–O in tetrahedra": 1.782, "Ga–O in tetrahedra": 1.837}, "electronic_permittivity_r2scan": 3.31, "share_of_exact_exchange": 0.302, "orbitals_of_the_edges_r2scan": {"valence": {"O 2p": 0.978, "Al 3p": 0.013}, "conduction": {"O 2s": 0.278, "O 2p": 0.115, "In 5s": 0.178, "In 5p": 0.007, "Al 3s": 0.152, "Al 3p": 0.015, "Ga 4s": 0.251}}, "gap_eV": {"r²SCAN": 3.642, "HSE06": 4.74, "dielectric-dependent hybrid": 6.012, "that hybrid with spin–orbit coupling": 6.013}, "structure_before_relaxing_A": {"symbols": ["O", "O", "O", "O", "O", "O", "O", "O", "O", "O", "O", "O", "In", "Al", "Al", "Al", "Al", "Ga", "Al", "Ga"], "cell": [[14.651088, 0.0, 0.0], [0.0, 3.005, 0.0], [3.392068, 0.0, 4.634212]], "positions": [[3.270717, 0.0, 1.005624], [10.596261, 1.5025, 1.005624], [12.979914, 0.0, 1.019527], [5.65437, 1.5025, 1.019527], [8.165838, 0.0, 1.228066], [15.491382, 1.5025, 1.228066], [9.877318, 0.0, 3.406146], [2.551774, 1.5025, 3.406146], [5.063242, 0.0, 3.614686], [12.388787, 1.5025, 3.614686], [14.772439, 0.0, 3.628588], [7.446895, 1.5025, 3.628588], [5.001722, 0.0, 0.027805], [12.327267, 1.5025, 0.027805], [13.041434, 0.0, 4.606407], [5.715889, 1.5025, 4.606407], [14.638437, 0.0, 1.784172], [7.312892, 1.5025, 1.784172], [3.40472, 0.0, 2.850041], [10.730264, 1.5025, 2.850041]]}, "structure_after_relaxing_A": {"symbols": ["O", "O", "O", "O", "O", "O", "O", "O", "O", "O", "O", "O", "In", "Al", "Al", "Al", "Al", "Ga", "Al", "Ga"], "cell": [[14.651088, 0.0, 0.0], [0.0, 3.005, 0.0], [3.422596, 0.0, 4.6356]], "positions": [[3.061523, 0.0, 1.093968], [10.711436, 1.5025, 0.920294], [13.019776, -0.0, 0.953497], [5.73129, 1.5025, 1.201959], [8.34418, -0.0, 1.187879], [15.372522, 1.5025, 1.263344], [10.072049, -0.0, 3.341979], [2.535779, 1.5025, 3.405126], [4.868585, 0.0, 3.73713], [12.549376, 1.5025, 3.644503], [14.825012, 0.0, 3.584198], [7.254256, 1.5025, 3.604043], [4.96872, 0.0, 0.012117], [12.364194, 1.5025, -0.038933], [13.20154, -0.0, 4.596352], [5.55043, 1.5025, 4.661536], [14.599445, -0.0, 1.779949], [7.444298, 1.5025, 1.753346], [3.312748, -0.0, 2.885083], [10.949687, 1.5025, 2.768632]]}}, {"material": "β-AlGaO₃", "is_an_ordered_model_of_an_alloy": true, "strains_along_the_cell_vectors_in_the_plane_percent": [1.31, 1.04], "principal_strains_in_the_plane_percent": [1.04, 1.31], "strain_along_the_growth_percent": -0.92, "mean_bonds_A": {"Al–O": 1.944, "Ga–O in tetrahedra": 1.849}, "electronic_permittivity_r2scan": 3.36, "share_of_exact_exchange": 0.298, "orbitals_of_the_edges_r2scan": {"valence": {"O 2p": 0.983, "Ga 3d": 0.01}, "conduction": {"O 2s": 0.308, "O 2p": 0.056, "Al 3s": 0.207, "Ga 4s": 0.424}}, "gap_eV": {"r²SCAN": 3.845, "HSE06": 4.971, "dielectric-dependent hybrid": 6.209, "that hybrid with spin–orbit coupling": 6.209}, "structure_before_relaxing_A": {"symbols": ["O", "O", "O", "O", "O", "O", "O", "O", "O", "O", "O", "O", "Al", "Al", "Al", "Al", "Ga", "Ga", "Ga", "Ga"], "cell": [[14.651088, 0.0, 0.0], [0.0, 3.005, 0.0], [3.347444, 0.0, 4.581492]], "positions": [[3.261034, 0.0, 0.994184], [10.586578, 1.5025, 0.994184], [12.970096, 0.0, 1.007928], [5.644552, 1.5025, 1.007928], [8.154012, 0.0, 1.214095], [15.479557, 1.5025, 1.214095], [9.84452, 0.0, 3.367396], [2.518975, 1.5025, 3.367396], [5.028436, 0.0, 3.573563], [12.35398, 1.5025, 3.573563], [14.737498, 0.0, 3.587308], [7.411954, 1.5025, 3.587308], [5.001455, 0.0, 0.027489], [12.326999, 1.5025, 0.027489], [12.997077, 0.0, 4.554003], [5.671533, 1.5025, 4.554003], [14.621256, 0.0, 1.763874], [7.295712, 1.5025, 1.763874], [3.377276, 0.0, 2.817617], [10.70282, 1.5025, 2.817617]]}, "structure_after_relaxing_A": {"symbols": ["O", "O", "O", "O", "O", "O", "O", "O", "O", "O", "O", "O", "Al", "Al", "Al", "Al", "Ga", "Ga", "Ga", "Ga"], "cell": [[14.651088, 0.0, 0.0], [0.0, 3.005, 0.0], [3.422458, 0.0, 4.571079]], "positions": [[3.299264, -0.0, 0.970931], [10.624809, 1.5025, 0.970931], [12.974863, -0.0, 0.959583], [5.649319, 1.5025, 0.959583], [8.222971, -0.0, 1.168862], [15.548516, 1.5025, 1.168862], [9.850575, -0.0, 3.402217], [2.525031, 1.5025, 3.402217], [5.098683, -0.0, 3.611496], [12.424227, 1.5025, 3.611496], [14.774282, -0.0, 3.600148], [7.448738, 1.5025, 3.600148], [4.980067, -0.0, 0.013664], [12.305611, 1.5025, 0.013664], [13.093479, 0.0, 4.557415], [5.767935, 1.5025, 4.557415], [14.643798, -0.0, 1.731156], [7.318254, 1.5025, 1.731156], [3.429748, 0.0, 2.839923], [10.755292, 1.5025, 2.839923]]}}], "superlattice": {"thicknesses_A": {"β-Al₁.₂₅In₀.₂₅Ga₀.₅O₃": 13.9, "β-AlGaO₃": 13.7}, "atoms_held": [1, 4, 7, 10, 13, 16, 19, 22, 25, 28, 31, 34, 37, 40, 43, 46, 49, 52, 55, 58, 61, 64, 67, 70, 73, 76, 79, 82, 85, 88, 91, 94, 97, 100, 103, 106, 109, 112, 115, 118], "structure_before_relaxing_A": {"symbols": ["O", "O", "O", "O", "O", "O", "O", "O", "O", "O", "O", "O", "O", "O", "O", "O", "O", "O", "O", "O", "O", "O", "O", "O", "O", "O", "O", "O", "O", "O", "O", "O", "O", "O", "O", "O", "In", "In", "In", "Al", "Al", "Al", "Al", "Al", "Al", "Al", "Al", "Al", "Al", "Al", "Al", "Ga", "Ga", "Ga", "Al", "Al", "Al", "Ga", "Ga", "Ga", "O", "O", "O", "O", "O", "O", "O", "O", "O", "O", "O", "O", "O", "O", "O", "O", "O", "O", "O", "O", "O", "O", "O", "O", "O", "O", "O", "O", "O", "O", "O", "O", "O", "O", "O", "O", "Al", "Al", "Al", "Al", "Al", "Al", "Al", "Al", "Al", "Al", "Al", "Al", "Ga", "Ga", "Ga", "Ga", "Ga", "Ga", "Ga", "Ga", "Ga", "Ga", "Ga", "Ga"], "cell": [[14.651088, 0.0, 0.0], [0.0, 3.005, 0.0], [5.884074, 0.0, 27.620037]], "positions": [[3.061523, 0.0, 1.093968], [6.484119, 0.0, 5.729568], [9.906715, 0.0, 10.365168], [10.711436, 1.5025, 0.920294], [14.134032, 1.5025, 5.555894], [2.90554, 1.5025, 10.191494], [13.019776, 0.0, 0.953497], [1.791284, 0.0, 5.589097], [5.21388, 0.0, 10.224697], [5.73129, 1.5025, 1.201959], [9.153886, 1.5025, 5.837559], [12.576482, 1.5025, 10.473159], [8.34418, 0.0, 1.187879], [11.766776, 0.0, 5.823479], [15.189372, 0.0, 10.459079], [0.721434, 1.5025, 1.263344], [4.14403, 1.5025, 5.898944], [7.566626, 1.5025, 10.534544], [10.072049, 0.0, 3.341979], [13.494645, 0.0, 7.977579], [16.917241, 0.0, 12.613179], [2.535779, 1.5025, 3.405126], [5.958375, 1.5025, 8.040726], [9.380971, 1.5025, 12.676326], [4.868585, 0.0, 3.73713], [8.291181, 0.0, 8.37273], [11.713777, 0.0, 13.00833], [12.549376, 1.5025, 3.644503], [15.971972, 1.5025, 8.280103], [4.74348, 1.5025, 12.915703], [14.825012, 0.0, 3.584198], [3.59652, 0.0, 8.219798], [7.019116, 0.0, 12.855398], [7.254256, 1.5025, 3.604043], [10.676852, 1.5025, 8.239643], [14.099448, 1.5025, 12.875243], [4.96872, 0.0, 0.012117], [8.391316, 0.0, 4.647717], [11.813912, 0.0, 9.283317], [18.248268, 1.5025, 27.581104], [1.135702, 1.5025, 4.596667], [4.558298, 1.5025, 9.232267], [13.20154, 0.0, 4.596352], [1.973048, 0.0, 9.231952], [5.395644, 0.0, 13.867552], [5.55043, 1.5025, 4.661536], [8.973026, 1.5025, 9.297136], [12.395622, 1.5025, 13.932736], [14.599445, 0.0, 1.779949], [3.370953, 0.0, 6.415549], [6.793549, 0.0, 11.051149], [7.444298, 1.5025, 1.753346], [10.866894, 1.5025, 6.388946], [14.28949, 1.5025, 11.024546], [3.312748, 0.0, 2.885083], [6.735344, 0.0, 7.520683], [10.15794, 0.0, 12.156283], [10.949687, 1.5025, 2.768632], [14.372283, 1.5025, 7.404232], [3.143791, 1.5025, 12.039832], [13.567052, 0.0, 14.877731], [16.98951, 0.0, 19.44881], [5.76088, 0.0, 24.019889], [6.241509, 1.5025, 14.877731], [9.663967, 1.5025, 19.44881], [13.086425, 1.5025, 24.019889], [8.591563, 0.0, 14.866383], [12.014021, 0.0, 19.437462], [15.436479, 0.0, 24.008541], [15.917107, 1.5025, 14.866383], [4.688477, 1.5025, 19.437462], [8.110935, 1.5025, 24.008541], [3.839671, 0.0, 15.075662], [7.262129, 0.0, 19.646741], [10.684587, 0.0, 24.21782], [11.165216, 1.5025, 15.075662], [14.587674, 1.5025, 19.646741], [18.010132, 1.5025, 24.21782], [5.467275, 0.0, 17.309017], [8.889733, 0.0, 21.880096], [12.312191, 0.0, 26.451175], [12.792819, 1.5025, 17.309017], [16.215277, 1.5025, 21.880096], [19.637735, 1.5025, 26.451175], [15.366471, 0.0, 17.518296], [18.788929, 0.0, 22.089375], [7.560299, 0.0, 26.660454], [8.040927, 1.5025, 17.518296], [11.463385, 1.5025, 22.089375], [14.885843, 1.5025, 26.660454], [10.390982, 0.0, 17.506948], [13.81344, 0.0, 22.078027], [17.235898, 0.0, 26.649106], [17.716526, 1.5025, 17.506948], [6.487896, 1.5025, 22.078027], [9.910354, 1.5025, 26.649106], [15.247855, 0.0, 13.920464], [4.019225, 0.0, 18.491543], [7.441683, 0.0, 23.062622], [7.922311, 1.5025, 13.920464], [11.344769, 1.5025, 18.491543], [14.767227, 1.5025, 23.062622], [8.710179, 0.0, 18.464215], [12.132637, 0.0, 23.035294], [15.555095, 0.0, 27.606373], [16.035723, 1.5025, 18.464215], [19.458181, 1.5025, 23.035294], [8.229551, 1.5025, 27.606373], [10.260498, 0.0, 15.637956], [13.682956, 0.0, 20.209035], [17.105414, 0.0, 24.780114], [17.586042, 1.5025, 15.637956], [6.357412, 1.5025, 20.209035], [9.77987, 1.5025, 24.780114], [13.697536, 0.0, 16.746723], [17.119994, 0.0, 21.317802], [5.891364, 0.0, 25.888881], [6.371992, 1.5025, 16.746723], [9.79445, 1.5025, 21.317802], [13.216908, 1.5025, 25.888881]]}, "structure_after_relaxing_A": {"symbols": ["O", "O", "O", "O", "O", "O", "O", "O", "O", "O", "O", "O", "O", "O", "O", "O", "O", "O", "O", "O", "O", "O", "O", "O", "O", "O", "O", "O", "O", "O", "O", "O", "O", "O", "O", "O", "In", "In", "In", "Al", "Al", "Al", "Al", "Al", "Al", "Al", "Al", "Al", "Al", "Al", "Al", "Ga", "Ga", "Ga", "Al", "Al", "Al", "Ga", "Ga", "Ga", "O", "O", "O", "O", "O", "O", "O", "O", "O", "O", "O", "O", "O", "O", "O", "O", "O", "O", "O", "O", "O", "O", "O", "O", "O", "O", "O", "O", "O", "O", "O", "O", "O", "O", "O", "O", "Al", "Al", "Al", "Al", "Al", "Al", "Al", "Al", "Al", "Al", "Al", "Al", "Ga", "Ga", "Ga", "Ga", "Ga", "Ga", "Ga", "Ga", "Ga", "Ga", "Ga", "Ga"], "cell": [[14.651088, 0.0, 0.0], [0.0, 3.005, 0.0], [5.884074, 0.0, 27.620037]], "positions": [[3.086841, 0.0, 1.129959], [6.484119, 0.0, 5.729568], [9.917036, -0.0, 10.373564], [10.712795, 1.5025, 0.964195], [14.134032, 1.5025, 5.555894], [2.892205, 1.5025, 10.235967], [13.030019, 0.0, 0.999685], [1.791284, 0.0, 5.589097], [5.224839, 0.0, 10.208995], [5.719586, 1.5025, 1.20404], [9.153886, 1.5025, 5.837559], [12.620104, 1.5025, 10.486045], [8.339121, 0.0, 1.218097], [11.766776, 0.0, 5.823479], [15.192318, -0.0, 10.430515], [0.733831, 1.5025, 1.270257], [4.14403, 1.5025, 5.898944], [7.575139, 1.5025, 10.547766], [10.076643, -0.0, 3.365963], [13.494645, 0.0, 7.977579], [16.695056, 0.0, 12.697009], [2.542449, 1.5025, 3.414159], [5.958375, 1.5025, 8.040726], [9.389849, 1.5025, 12.699346], [4.883102, -0.0, 3.749897], [8.291181, 0.0, 8.37273], [11.803391, 0.0, 12.930284], [12.561847, 1.5025, 3.653961], [15.971972, 1.5025, 8.280103], [4.614232, 1.5025, 12.910477], [14.83518, 0.0, 3.592853], [3.59652, 0.0, 8.219798], [6.945876, -0.0, 12.856351], [7.251111, 1.5025, 3.612454], [10.676852, 1.5025, 8.239643], [14.298944, 1.5025, 12.919003], [4.973652, 0.0, 0.00046], [8.391316, 0.0, 4.647717], [11.830383, -0.0, 9.304566], [18.252997, 1.5025, 27.642489], [1.135702, 1.5025, 4.596667], [4.558383, 1.5025, 9.255981], [13.205964, -0.0, 4.61076], [1.973048, 0.0, 9.231952], [5.288791, -0.0, 13.858168], [5.560342, 1.5025, 4.678665], [8.973026, 1.5025, 9.297136], [12.544788, 1.5025, 13.826477], [14.61371, 0.0, 1.800495], [3.370953, 0.0, 6.415549], [6.786907, 0.0, 11.044219], [7.428869, 1.5025, 1.765792], [10.866894, 1.5025, 6.388946], [14.337797, 1.5025, 11.055529], [3.330683, 0.0, 2.917071], [6.735344, 0.0, 7.520683], [10.182004, -0.0, 12.166736], [10.95357, 1.5025, 2.806212], [14.372283, 1.5025, 7.404232], [2.95755, 1.5025, 12.118381], [13.541278, -0.0, 14.837082], [16.98951, 0.0, 19.44881], [5.751355, 0.0, 24.010116], [6.239901, 1.5025, 14.840364], [9.663967, 1.5025, 19.44881], [13.099124, 1.5025, 23.976627], [8.580302, 0.0, 14.818008], [12.014021, 0.0, 19.437462], [15.423369, -0.0, 24.025387], [15.919026, 1.5025, 14.851447], [4.688477, 1.5025, 19.437462], [8.079348, 1.5025, 23.99319], [3.843252, -0.0, 15.0529], [7.262129, 0.0, 19.646741], [10.68888, -0.0, 24.249525], [11.152629, 1.5025, 15.085771], [14.587674, 1.5025, 19.646741], [17.997847, 1.5025, 24.202646], [5.467421, 0.0, 17.295243], [8.889733, 0.0, 21.880096], [12.549034, 0.0, 26.371604], [12.792004, 1.5025, 17.305363], [16.215277, 1.5025, 21.880096], [19.619587, 1.5025, 26.421959], [15.350143, 0.0, 17.506676], [18.788929, 0.0, 22.089375], [7.444154, 0.0, 26.761168], [8.032238, 1.5025, 17.509103], [11.463385, 1.5025, 22.089375], [15.022004, 1.5025, 26.672742], [10.38106, 0.0, 17.50249], [13.81344, 0.0, 22.078027], [17.30774, -0.0, 26.65134], [17.713414, 1.5025, 17.497787], [6.487896, 1.5025, 22.078027], [9.693957, 1.5025, 26.602661], [15.236374, -0.0, 13.910307], [4.019225, 0.0, 18.491543], [7.422665, 0.0, 23.041393], [7.917139, 1.5025, 13.858551], [11.344769, 1.5025, 18.491543], [14.76727, 1.5025, 23.033821], [8.706915, 0.0, 18.451836], [12.132637, 0.0, 23.035294], [15.662491, 0.0, 27.62594], [16.024183, 1.5025, 18.445617], [19.458181, 1.5025, 23.035294], [8.06779, 1.5025, 27.717075], [10.241529, -0.0, 15.623417], [13.682956, 0.0, 20.209035], [17.108098, -0.0, 24.791109], [17.590353, 1.5025, 15.621612], [6.357412, 1.5025, 20.209035], [9.739161, 1.5025, 24.742877], [13.679501, 0.0, 16.708472], [17.119994, 0.0, 21.317802], [5.858121, 0.0, 25.874575], [6.368804, 1.5025, 16.714537], [9.79445, 1.5025, 21.317802], [13.418569, 1.5025, 25.806303]]}}, "run_times": ["r²SCAN relaxation of a strained layer in the DFT code, 2 runs (20 atoms): 28 to 51 s each on 16 vCPUs (Intel Xeon).", "r²SCAN bands and permittivity of a strained layer in the DFT code, 2 runs (20 atoms): 62 to 63 s each on 16 vCPUs (Intel Xeon).", "r²SCAN, HSE06, dielectric-dependent hybrid and spin–orbit levels of a strained layer in the DFT code, 2 runs (20 atoms): 38 to 45 s each on 16 vCPUs (AMD EPYC).", "r²SCAN relaxation of the superlattice (120 atoms): 50 s on 16 vCPUs (AMD EPYC)."]}